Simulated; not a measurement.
{"title": "the first reaction of Br₂ near the Si–Si back bond of (*Si)₂SiBr₂, on Si(111), with one H on each top Si atom (after 1 HBr)", "sort": "an etchant's first reaction at a bond", "process": "chemical etching, by neutral molecules or atoms in a vacuum, with no ions, light or solvent", "equation": "the surface + Br₂(g) → Br (on a further H65) + Br (on a further Si53), with the surface's Si40–Si53 and Si48–H65 parted, which frees HBr, with the surface's Si40–H70 formed", "notation": "A star marks an atom that is bound to the rest of the solid, a dot a dangling bond, and (g) one molecule or atom in the gas.", "surface": "Si(111), with one H on each top Si atom. On the reacting Si atom, Br took the place of H. The surface had already been through (*Si)₃SiBr + HBr(g) → (*Si)₂SiBr₂ + *SiH. Each earlier step gave the lowest such product that a search found, whatever its barrier.", "molecules": ["Br₂, bromine"], "method": {"slab": "The slab was cut from the bulk crystal, with 3 bilayers and an H-capped back. The lowest bilayer and its H are held. For this record DFT relaxed all but the 27 held atoms of the slab's 74 (Si₅₄H₁₈Br₂), in a periodic cell of 11.53 by 11.53 Å at 120° (1.15 nm²) that is 27.5 Å high.", "dft": "Plane-wave PAW DFT, with a cutoff of 510 eV (around which the plane waves fade out), a 2×2 mesh of k-points shifted from Γ by 0.5 and 0.5 of a step, Gaussian smearing of 0.01 eV and a dipole correction. Each gas is one molecule in a box, at the same cutoff. Structures were converged on r²SCAN+rVV10's own forces, to 0.03 eV/Å unless a doubt says otherwise, by our optimiser, in which a learned potential only chooses the next point. Each energy is then a single point with a search for lower electronic states, magnetic ones included. The values in HSE06-D3(BJ), rev-vdW-DF2 and RPBE are such single points on r²SCAN+rVV10's structures, and not those methods' own minima or saddles. RPBE has no dispersion term, so can put a state that dispersion binds, as it does a large adsorbed molecule, far too high.", "search": "Paths were searched with the potential PET-MAD (PET-MAD-S 1.6, learned from r²SCAN without spin), with D3(BJ) added. From 5 choices of reacting atoms it relaxed 112 poses with the bonds half made, tried to climb from 17 of them to saddles, and drove the bonds from 10 other starts, and found 17 paths, repeats included. The choices were of these sorts: end on; side on. 8 of the lowest paths were then tried in DFT. The record gives one that runs downhill from the gas if there is one, and otherwise the lowest, preferring those without side reactions. Each saddle has a negative curvature in DFT, and was followed down on both sides. A lower path, or another reaction altogether, may exist. Any barrier between the gas and the path's start wasn't searched for in DFT. Beside those counts, a second search from 35 new starts, with another learned potential, offered DFT two further paths. The path that is given came from it. Paths that begin after some other reaction were refused. That was so for 1 of the first search's tries, so another reaction may come first.", "zero_point_terms": "They are harmonic, from the vibrations of 15 atoms at and around the reacting bonds, with all the others held.", "warnings": "The optimiser's points go through the program's interface for dynamics, which can warn of a trajectory's energy whenever the search jumps to an unrelated structure. A real change of electronic state at a given structure shows against its single point, and is then listed as a doubt."}, "known_errors": ["Where 17 saddles from the same search were set against experiments, mostly for small molecules on silicon and metals, r²SCAN+rVV10's energy from the gas was off by 0.38 eV on average (70% of their mean size), and too low in 16. Against seven measured activation energies of eliminations from silanes, halodisilanes and germanes in the gas, r²SCAN+rVV10 with zero-point terms was off by 0.18 eV on average (8%), and missed our mark on the changes between like reactions (0.28 eV off, or about 100% of their mean size). On those molecules ωB97M-V (7%) and CCSD(T) (5%) met our marks. The highest step of one atom's removal didn't predict the measured activation energies of eight whole etches of Si and SiO₂, and missed our mark. Three of those, all by halogens or their atoms, had a stage for which no path to a stable product was found, and the other five were off by 0.8 eV on average (about 80%).", "In a random 44 steps with a whole barrier, a harder search from another seed moved that by a mean 0.04 eV (3%), and lowered no highest saddle by over 0.05 eV, but in two it found only a barrier 0.3 or 0.5 eV (5 or 48%) higher. Of eight with a partial or stray path, it lowered one by 1.05 eV (75% of those barriers' mean). Of 11 with no barrier, it gave a saddle in one. ", "Energies are electronic ones, extrapolated to no smearing, with no zero-point, thermal or entropy terms and no spin–orbit coupling. They hold for this slab and coverage, and the slab's size wasn't varied for this case.", "A surface that earlier steps prepared may not be in its lowest form. ", "Only this bond was searched, so the etchant may react more easily at another. "], "doubts": ["Some of these results are doubtful; see the notes after them."], "reacting_bonds": {"mechanism_searched": "A search for the cleavage of just this bond found no path from the whole etchant and surface. So this one asked only for one Br–Br bond's parting beside it, and the equation tells what followed.", "how_the_search_began": "side on", "bonds_to_break": ["Br75–Br76"], "pairs_that_the_search_drew_together": ["Si46–Br75", "Si45–Br76"], "bonds_free_to_break_or_stay": ["Si46–Si45"]}, "outcome": "One saddle was found on the path.", "values": [{"quantity": "barrier", "definition": "The energy of the saddle less that of the adsorbed complex. The path itself starts 0.08 eV above the latter, and no barrier between those two was calculated.", "eV": {"r²SCAN+rVV10": 0.78, "HSE06-D3(BJ)": 0.95, "rev-vdW-DF2": 0.72, "RPBE": 0.86}, "agreement": "The slab's 3 methods with dispersion span 0.23 eV, or 29% of r²SCAN+rVV10's value.", "zero_point_term_to_add_eV": {"r²SCAN+rVV10": -0.05}}, {"quantity": "saddle's energy from the gas", "definition": "The energy of the saddle less that of the reactants apart. It's negative where the saddle lies below the gas's level.", "eV": {"r²SCAN+rVV10": 0.37, "HSE06-D3(BJ)": 0.49, "rev-vdW-DF2": 0.3, "RPBE": 0.93}, "agreement": "The slab's 3 methods with dispersion agree on the sign, and span 0.19 eV, or 51% of r²SCAN+rVV10's value. RPBE, without dispersion, has the same sign as r²SCAN+rVV10.", "zero_point_term_to_add_eV": {"r²SCAN+rVV10": -0.04}}, {"quantity": "reverse barrier", "definition": "The energy of the saddle less that of the path's end.", "eV": {"r²SCAN+rVV10": 0.45, "HSE06-D3(BJ)": 0.67, "rev-vdW-DF2": 0.4, "RPBE": 0.45}, "agreement": "The slab's 3 methods with dispersion span 0.27 eV, or 60% of r²SCAN+rVV10's value.", "zero_point_term_to_add_eV": {"r²SCAN+rVV10": 0.03}}, {"quantity": "largest rise", "definition": "Each method's own largest rise from one state to a later one, between the reactants and the products, among the states that it calculated. In r²SCAN+rVV10 it's from the adsorbed complex to the saddle.", "eV": {"r²SCAN+rVV10": 0.78, "HSE06-D3(BJ)": 0.95, "rev-vdW-DF2": 0.72, "RPBE": 0.93}, "agreement": "The slab's 3 methods with dispersion span 0.23 eV, or 29% of r²SCAN+rVV10's value.", "zero_point_term_to_add_eV": {"r²SCAN+rVV10": -0.05}}, {"quantity": "adsorption energy", "definition": "The energy of the adsorbed complex less that of the reactants apart. It's negative where the gas binds, before it reacts. Only places near the reacting sites were searched.", "eV": {"r²SCAN+rVV10": -0.41, "HSE06-D3(BJ)": -0.46, "rev-vdW-DF2": -0.42, "RPBE": 0.06}, "agreement": "The slab's 3 methods with dispersion agree on the sign, and span 0.05 eV, or 12% of r²SCAN+rVV10's value. RPBE, without dispersion, has the opposite sign to r²SCAN+rVV10.", "zero_point_term_to_add_eV": {"r²SCAN+rVV10": 0.01}}, {"quantity": "reaction energy", "definition": "The energy of the path's end less that of the reactants apart. It's negative where the step releases energy. The product is the minimum in which this path ends, and may not be the lowest.", "eV": {"r²SCAN+rVV10": -0.09, "HSE06-D3(BJ)": -0.18, "rev-vdW-DF2": -0.1, "RPBE": 0.47}, "agreement": "The slab's 3 methods with dispersion agree on the sign, and span 0.09 eV. RPBE, without dispersion, has the opposite sign to r²SCAN+rVV10.", "zero_point_term_to_add_eV": {"r²SCAN+rVV10": -0.07}}], "rate_constants": {"about": "log₁₀ of rates in s⁻¹ over one saddle at one site, by harmonic transition-state theory. Each takes its method's energies, and r²SCAN+rVV10's quantum vibrations of the atoms that the zero-point terms cover, with those under 50 cm⁻¹ raised to that. The spread is that of the methods with dispersion. It isn't the whole error, since tunnelling, other paths, anharmonic motion and the other atoms' entropy are left out. None is given where a barrier is too low for the theory, or from a molecule that the method binds by under 3kT. They haven't been checked against measurements, and aren't rates of growth or etching.", "tables": [{"of": "From the gas over the saddle. It's for a free site and an ideal gas at 1 Torr, and holds while adsorbed molecules mostly desorb again. None is given where they would mostly fill the site.", "rates": [{"celsius": 25, "log10_per_second": {"r²SCAN+rVV10": -3.7, "HSE06-D3(BJ)": -5.8, "rev-vdW-DF2": -2.6, "RPBE": -13.1}, "spread_in_decades": 3.2}, {"celsius": 250, "log10_per_second": {"r²SCAN+rVV10": -0.9, "HSE06-D3(BJ)": -2.1, "rev-vdW-DF2": -0.2, "RPBE": -6.2}, "spread_in_decades": 1.9}, {"celsius": 600, "log10_per_second": {"r²SCAN+rVV10": 0.8, "HSE06-D3(BJ)": 0.1, "rev-vdW-DF2": 1.2, "RPBE": -2.4}, "spread_in_decades": 1.1}]}, {"of": "From the adsorbed complex over the saddle. The molecule can desorb instead, so this doesn't rank gases by how readily they react.", "rates": [{"celsius": 25, "log10_per_second": {"r²SCAN+rVV10": 0.6, "HSE06-D3(BJ)": -2.4, "rev-vdW-DF2": 1.4, "RPBE": null}, "spread_in_decades": 3.8}, {"celsius": 250, "log10_per_second": {"r²SCAN+rVV10": 6.0, "HSE06-D3(BJ)": 4.3, "rev-vdW-DF2": 6.5, "RPBE": null}, "spread_in_decades": 2.2}, {"celsius": 600, "log10_per_second": {"r²SCAN+rVV10": 8.9, "HSE06-D3(BJ)": 7.9, "rev-vdW-DF2": 9.2, "RPBE": null}, "spread_in_decades": 1.3}]}, {"of": "Backwards from the path's end over the saddle.", "rates": [{"celsius": 25, "log10_per_second": {"r²SCAN+rVV10": 4.0, "HSE06-D3(BJ)": 0.3, "rev-vdW-DF2": 5.0, "RPBE": 4.0}, "spread_in_decades": 4.7}, {"celsius": 250, "log10_per_second": {"r²SCAN+rVV10": 7.6, "HSE06-D3(BJ)": 5.5, "rev-vdW-DF2": 8.2, "RPBE": 7.6}, "spread_in_decades": 2.7}, {"celsius": 600, "log10_per_second": {"r²SCAN+rVV10": 9.5, "HSE06-D3(BJ)": 8.3, "rev-vdW-DF2": 9.8, "RPBE": 9.5}, "spread_in_decades": 1.5}]}]}, "notes": ["HSE06-D3(BJ)'s values are less sure, since the program warned of the path's end (dispersion reference change)."], "states": {"about": "All of these are r²SCAN+rVV10's, unless a key names another method. An atom's number is its place in the cell, and a bonded neighbour is any atom within about 1.3 times the sum of the covalent radii, which at a saddle can be a mere contact. Energies count from the surface before the step, with any arriving gas far away. An imaginary wavenumber is from DFT's curvature along a direction that the optimiser's model gave, so its size is a lower limit. Stiff vibrations are the harmonic ones above 1300 cm⁻¹, of the atoms around the reacting bonds alone. Bader's charges are left out where their basins were doubtful, and on a slab with covalent bonds between like atoms, where their signs can mislead. Löwdin's are on another scale, and are too positive by the electrons that their orbitals miss, as their mean shows. A slab's gap and edges are those of the whole thin slab at its k-points, surface states and underside included, so they aren't the material's own. Those points omit Γ, so they can overstate even the slab's gap, and serve only to compare states. Where a molecule has no bound empty level, its LUMO is a state of its box. The dipole is the whole cell's, and is positive where its positive end is on top.", "in_order": [{"state": "the surface before the step", "is": "a minimum", "lengths_Å": {"Si46–Si45": 2.39}, "stiff_vibrations_per_cm": [2150, 2156, 2194], "bonded_neighbours_Å": {"Si45": "Si54 2.35, Si48 2.35, Si46 2.39, Si30 2.41", "Si46": "Br73 2.26, Br72 2.29, Si45 2.39, Si43 2.39"}, "loewdin_charges_e": {"Si45": 0.0, "Si46": 0.5, "mean of all atoms": 0.04}, "gap_eV": {"r²SCAN+rVV10": 1.47, "HSE06-D3(BJ)": 1.9}, "band_edges_from_the_vacuum_eV": {"r²SCAN+rVV10": {"highest_filled": -5.38, "lowest_empty": -3.91}, "HSE06-D3(BJ)": {"highest_filled": -5.63, "lowest_empty": -3.73}}, "dipole_e_Å": -0.2}, {"state": "the arriving gas", "is": "a molecule of Br₂", "lengths_Å": {"Br75–Br76": 2.29}, "bonded_neighbours_Å": {"Br75": "Br76 2.29", "Br76": "Br75 2.29"}, "loewdin_charges_e": {"Br75": 0.03, "Br76": 0.03, "mean of all atoms": 0.03}, "homo_lumo_gap_eV": {"r²SCAN+rVV10": 2.65, "HSE06-D3(BJ)": 3.71}}, {"state": "the adsorbed complex", "is": "a minimum off the path, the lowest that was found with the gas whole, which may lie at another site", "energy_eV": -0.41, "lengths_Å": {"Br75–Br76": 2.34, "Br75–Br72": 2.98, "Br75–H71": 2.94}, "stiff_vibrations_per_cm": [2157, 2199, 2212], "bonded_neighbours_Å": {"H71": "Si54 1.48", "Br72": "Si46 2.34", "Br75": "Br76 2.34", "Br76": "Br75 2.34"}, "loewdin_charges_e": {"H71": -0.04, "Br72": -0.14, "Br75": 0.01, "Br76": -0.07, "mean of all atoms": 0.04}, "gap_eV": {"r²SCAN+rVV10": 1.44, "HSE06-D3(BJ)": 1.89}, "dipole_e_Å": -0.4}, {"state": "the path's start", "is": "a minimum", "energy_eV": -0.33, "lengths_Å": {"Br75–Br76": 2.34, "Si46–Br75": 5.15, "Si45–Br76": 4.59, "Si46–Si45": 2.39}}, {"state": "the saddle", "is": "a saddle", "energy_eV": 0.37, "lengths_Å": {"Br75–Br76": 2.69, "Si46–Br75": 4.85, "Si45–Br76": 4.4, "Si46–Si45": 2.39}, "imaginary_wavenumber_per_cm": 312, "stiff_vibrations_per_cm": [1921, 2171, 2221], "bonded_neighbours_Å": {"Si45": "Si54 2.35, Si48 2.35, Si46 2.39, Si30 2.42", "Si46": "Br73 2.25, Br72 2.26, Si45 2.39, Si43 2.40", "Br75": "Br76 2.69", "Br76": "Si53 2.37, Br75 2.69"}, "loewdin_charges_e": {"Si45": 0.0, "Si46": 0.51, "Br75": -0.37, "Br76": -0.03, "mean of all atoms": 0.04}, "gap_eV": {"r²SCAN+rVV10": 1.25, "HSE06-D3(BJ)": 1.57}, "dipole_e_Å": -0.97, "other_bonds_since_the_reactants": "Si53–Br76 formed"}, {"state": "the path's end", "is": "a minimum", "energy_eV": -0.09, "lengths_Å": {"Br75–Br76": 4.48, "Si46–Br75": 5.99, "Si45–Br76": 4.95, "Si46–Si45": 2.39}, "stiff_vibrations_per_cm": [1992, 2205], "bonded_neighbours_Å": {"Si45": "Si54 2.36, Si48 2.36, Si46 2.39, Si30 2.41", "Si46": "Br73 2.26, Br72 2.28, Si45 2.39, Si43 2.40", "Br75": "H65 1.55", "Br76": "Si53 2.21"}, "loewdin_charges_e": {"Si45": 0.01, "Si46": 0.5, "Br75": -0.29, "Br76": -0.11, "mean of all atoms": 0.04}, "gap_eV": {"r²SCAN+rVV10": 1.01, "HSE06-D3(BJ)": 1.41}, "dipole_e_Å": -0.69, "other_bonds_since_the_reactants": "Si40–H70, Si53–Br76 and H65–Br75 formed, and Si40–Si53 and Si48–H65 parted"}]}, "structures": {"about": "Positions in Å of the reacting groups and the atoms that hold them, with the vacuum along +z. The minima and saddles are r²SCAN+rVV10's. The slab is periodic in its plane, so two bonded atoms may be printed a cell apart.", "the path's start": "Si30 3.83 2.26 11.53; Si43 1.84 5.51 13.94; Si45 3.77 2.15 13.95; Si46 3.26 4.09 15.24; Si48 5.76 1.10 14.60; Si53 3.79 -2.27 14.42; Si54 1.82 0.97 14.54; H65 5.90 1.12 16.09; Br72 1.94 3.37 16.96; Br73 4.81 4.95 16.64; Br75 4.47 0.76 18.97; Br76 4.06 -0.90 17.37", "the saddle": "Si30 3.83 2.25 11.55; Si43 1.85 5.49 13.94; Si45 3.76 2.12 13.96; Si46 3.23 4.05 15.27; Si48 5.75 1.06 14.62; Si53 3.80 -2.05 14.58; Si54 1.81 0.95 14.55; H65 5.88 1.05 16.11; Br72 1.89 3.37 16.96; Br73 4.81 4.90 16.63; Br75 4.24 0.70 18.64; Br76 3.92 -1.24 16.80", "the path's end": "Si30 3.83 2.27 11.55; Si43 1.83 5.51 13.93; Si45 3.84 2.12 13.96; Si46 3.26 4.07 15.22; Si48 5.76 1.12 14.90; Si53 3.83 -1.83 14.57; Si54 1.86 0.98 14.53; H65 6.42 0.86 16.76; Br72 1.93 3.36 16.93; Br73 4.80 4.96 16.62; Br75 7.20 0.60 18.08; Br76 3.74 -1.95 16.78"}, "notes_on_the_results": {"doubts": ["By the path's end, Si40–Si53 and Si48–H65 parted too. The search didn't ask for that, and the energies include it."]}, "run_times": ["r²SCAN+rVV10 relaxation, with the learned potential PET-MAD choosing the steps, 14 runs (72 to 76 atoms): 19 to 83 s each on 16 vCPUs (AMD EPYC, Intel Xeon).", "r²SCAN+rVV10 single point, with a search for lower electronic states, 17 runs (72 to 76 atoms): 34 to 144 s each on 16 vCPUs (AMD EPYC, Intel Xeon).", "search for the lowest product with the learned potential PET-MAD and D3(BJ), 2 runs (74 to 76 atoms): 141 to 173 s each on 16 vCPUs (AMD EPYC, Intel Xeon).", "r²SCAN+rVV10 relaxation of a molecule in the DFT code, with the learned potential PET-MAD choosing the steps, 2 runs (2 atoms): 9 to 11 s each on 8 vCPUs (AMD EPYC).", "r²SCAN+rVV10 single point of a molecule in the DFT code, with a search for lower electronic states, 2 runs (2 atoms): 12 to 13 s each on 8 vCPUs (AMD EPYC).", "relaxations with the learned potential PET-MAD and D3(BJ) (74 atoms): 125 s on 8 vCPUs (AMD EPYC).", "search for the step's paths with the learned potential PET-MAD and D3(BJ), 2 runs (76 atoms): 1,841 to 2,991 s each on 16 vCPUs (AMD EPYC).", "starts for a second search with the learned potential PET-MAD and D3(BJ), 2 runs (76 atoms): 144 to 176 s each on 8 vCPUs (AMD EPYC, Intel Xeon).", "searches for saddles and their ends with a learned potential, and not DFT, 2 runs (76 atoms): 97 to 229 s each on one shared H100.", "r²SCAN+rVV10 search for saddles and their ends in the DFT code, with the learned potential PET-MAD choosing the steps, 2 runs (76 atoms): 1,530 to 3,917 s each on 16 vCPUs (AMD EPYC).", "rev-vdW-DF2 single point of a molecule in the DFT code, with a search for lower electronic states (2 atoms): 9 s on 8 vCPUs (AMD EPYC).", "RPBE single point of a molecule in the DFT code, with a search for lower electronic states (2 atoms): 5 s on 8 vCPUs (AMD EPYC).", "HSE06-D3(BJ) single point of a molecule in the DFT code, with a search for lower electronic states (2 atoms): 8 s on 8 vCPUs (AMD EPYC).", "ωB97M-V single point of a molecule in the DFT code, with a search for lower electronic states (2 atoms): 19 s on 8 vCPUs (AMD EPYC).", "rev-vdW-DF2 single point, with a search for lower electronic states, 5 runs (74 to 76 atoms): 30 to 54 s each on 16 vCPUs (AMD EPYC).", "RPBE single point, with a search for lower electronic states, 5 runs (74 to 76 atoms): 23 to 61 s each on 16 vCPUs (AMD EPYC, Intel Xeon).", "HSE06-D3(BJ) single point, with a search for lower electronic states, 3 runs (74 to 76 atoms): 14 to 17 s each on one H200.", "ωB97M-V single point, with a search for lower electronic states, 3 runs (74 to 76 atoms): 30 to 36 s each on one H200.", "r²SCAN+rVV10 force constants by finite differences in the DFT code, 8 runs (74 to 76 atoms): 479 to 1,688 s each on 16 vCPUs (AMD EPYC, AMD EPYC 9755).", "r²SCAN+rVV10 force constants by finite differences in the DFT code (2 atoms): 21 s on 8 vCPUs (AMD EPYC).", "single points on a second search's paths with the learned potential PET-MAD and D3(BJ) (76 atoms): 37 s on 4 vCPUs (AMD EPYC).", "rev-vdW-DF2 single points on 3 structures in the DFT code, with a search for lower electronic states (76 atoms): 116 s on 16 vCPUs (AMD EPYC).", "RPBE single points on 3 structures in the DFT code, with a search for lower electronic states (76 atoms): 94 s on 16 vCPUs (AMD EPYC).", "HSE06-D3(BJ) single points on 3 structures in the DFT code, with a search for lower electronic states (76 atoms): 52 s on one H200.", "search for open lines to the bond with the learned potential PET-MAD and D3(BJ) (76 atoms): 464 s on 16 vCPUs (Intel Xeon).", "search for an intact product with the learned potential PET-MAD and D3(BJ) (76 atoms): 224 s on 16 vCPUs (Intel Xeon).", "HSE06-D3(BJ) single point, with a search for lower electronic states (76 atoms): 283 s on 16 vCPUs (AMD EPYC).", "ωB97M-V single point, with a search for lower electronic states (76 atoms): 1,806 s on 16 vCPUs (Intel Xeon).", "HSE06-D3(BJ) single point, with a search for lower electronic states (76 atoms): 14 s on one H100.", "ωB97M-V single point, with a search for lower electronic states (76 atoms): 35 s on one H100."]}